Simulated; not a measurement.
{"formula": "BaCoRuGe2", "space_group": "I-4m2", "property": "orbital make-up of the electronic states", "method": {"name": "r²SCAN, with Löwdin's projections of the states", "program": "our DFT code", "known_error": "In our tests on 61 crystals, our DFT code and VASP agreed within 0.05 eV on a centre and 1 point on a share nine times in ten, but another choice of orbitals often changes a share by 10 to 60% of itself, and typically moves a centre by 0.1 eV, or by 0.3 for an early metal's d and 0.7 for a metal's p."}, "notes": ["Our DFT code projects the states on free atoms' orbitals, made orthogonal by Löwdin's method, and our own script averages over energy, so counts and shares are approximate.", "A shell's centre is the mean energy of the middle 80% of its filled states, over all its element's atoms, and its marks are the means around their 10% and 90% points. Its count includes its share of the bonds, so a formally empty shell has one too.", "Energies are from the Fermi level, and states are counted down to −12 eV, or −17 for Ba 5p, Ge 4s and Ge 4p. A shell may have gaps between its marks, so its centre is a mean and needn't be a level. Weight in a distant band can pull a mark far out, and the centre too.", "Densities of states are of both spins, and are converged to about 5%, except beside narrow peaks and in dips. Those at the Fermi level are averaged over about 0.1 eV, so beside a steep edge they take in its tail.", "The rest of the states lies in shells that aren't named, such as most elements' outer s, or in no orbital, as between the atoms. Most metals' empty p shells aren't projected on, so their neighbours' counts and shares take in part of that weight.", "The empty d shell of Ba is projected on for the shares, and not for the counts.", "The d shell of Ba is wide enough to take in part of the neighbours' states, so its weight at the Fermi level can be too high.", "These states are calculated without spin–orbit coupling, which would split Ba 5p.", "The remaining notes are on the crystal's structure and ground state.", "r²SCAN puts the magnetic metals Cr, Fe and Co too low in energy beside many of their compounds, so one that has been made can seem unstable, most of all where that element is among its competing phases."], "caution": "The crystal's structure or ground state is in some doubt; see the notes after the results.", "structure": {"cell": {"a": 4.185, "c": 11.68}, "sites": [["Ba", "2a", 0, 0, 0], ["Co", "2c", 0, 0.5, 0.25], ["Ru", "2d", 0, 0.5, 0.75], ["Ge", "4e", 0, 0, 0.346]], "relaxed_in": "r²SCAN", "starting_structure": "a calculated one from the Alexandria database"}, "values": {"filled_shells": {"Ba 5p": {"electrons_per_atom": 6.0, "centre_eV": -13.38, "lower_mark_eV": -13.7, "upper_mark_eV": -12.5}, "Co 3d": {"electrons_per_atom": 8.0, "centre_eV": -1.39, "lower_mark_eV": -3.0, "upper_mark_eV": -0.5}, "Ru 4d": {"electrons_per_atom": 7.6, "centre_eV": -2.3, "lower_mark_eV": -4.6, "upper_mark_eV": -0.6}, "Ge 4s": {"electrons_per_atom": 1.5, "centre_eV": -8.76, "lower_mark_eV": -9.7, "upper_mark_eV": -5.4}, "Ge 4p": {"electrons_per_atom": 3.1, "centre_eV": -2.86, "lower_mark_eV": -5.0, "upper_mark_eV": -1.1}}, "states_at_the_fermi_level_per_eV_per_atom": 0.45, "mean_states_per_eV_per_atom_in_ranges_from_the_fermi_level": {"−1.5 to 0 eV": 1.17, "−0.3 to 0 eV": 0.66, "0 to 0.3 eV": 0.33, "0 to 1.5 eV": 0.56}, "shares_at_the_fermi_level_percent": {"Co 3d": 35, "Ru 4d": 27, "Ge 4p": 18, "Ba 5d": 12, "Ge 4s": 3, "the rest": 5}, "states_at_the_fermi_level_per_eV_per_atom_of_its_element": {"Ba 5d": 0.28, "Co 3d": 0.79, "Ru 4d": 0.61, "Ge 4s": 0.038, "Ge 4p": 0.2}}, "ground_state": {"method": "r²SCAN", "program": "our DFT code", "energy_above_hull_meV_per_atom": 53, "magnetic_order": "antiferromagnetic", "kind_of_order_is_decided_in_this_method": false}, "notes_on_the_results": {"notes": ["Within 1.5 eV of the Fermi level the density of states, per eV and atom and averaged over about 0.1 eV, is highest (1.59) at −1.20 eV. It stays above half of that from −2.48 to −0.38 eV, which reaches beyond those 1.5 eV. Within 1.5 eV of the Fermi level it is lowest (0.27) at +0.35 eV.", "The remaining notes are on the crystal's structure and ground state.", "The magnetic order is undecided, since the lowest states are too close to rank with confidence. Only some starts reach its moments, and DFT often gives such a metal moments that the real one lacks, so this one's may not be real."]}, "run_times": {"this_property": ["Our DFT code, r²SCAN single point with density of states, 2 runs (10 atoms, 405 k-points, 2,601-point k-mesh for the density of states, spin-polarised): 3.0 to 3.2 min each on 16 vCPUs (AMD EPYC).", "Of these, the runs added for the analysis of the shells (methods run: r²SCAN) used 52 vCPU-minutes.", "Of these, the runs added for the analysis of the Fermi level (methods run: r²SCAN) used 49 vCPU-minutes.", "A calculation may also rest on runs that weren't added for it."]}}